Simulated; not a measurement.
{"formula": "MgAl2", "space_group": "I4_1/amd", "property": "phonon-limited electrical resistivity", "method": {"name": "Harmonic phonons and their coupling to the electrons by linear response in r²SCAN, without spin–orbit coupling, and then the Boltzmann equation, whose result our own script scales to the converged plasma energy", "program": "dft", "known_error": "In our tests it gave 0.35 to 1.6 times the measured resistivities of 37 compounds, and typically 0.85 times."}, "notes": ["The mesh of phonons stands for a supercell 12 Å wide. The electrons' smearing of 0.4 eV, with which the phonons were calculated, can hide a weak charge-density wave. For the sums over the Fermi surface, the phonons and their coupling were interpolated onto a much denser mesh.", "The resistivity that is given without an axis is the inverse of the conductivity's mean over directions, the mean free path is a mean too, and the plasma energy a root mean square.", "In our tests on 20 superconductors, λ in r²SCAN was typically 1.5 times the value inferred from experiment.", "The remaining notes are on the crystal's structure and ground state.", "A real form can lie above another if it is made at high pressure or temperature. DFT can also misrank two forms, as r²SCAN puts rutile above anatase, and hcp Co above bcc."], "caution": "Some of these results are doubtful; see the notes after them.", "structure": {"origin_choice": 2, "cell": {"a": 4.142, "c": 24.957}, "sites": [["Mg", "8e", 0, 0.25, 0.2932], ["Al", "8e", 0, 0.25, 0.1255], ["Al", "8e", 0, 0.25, 0.7931]], "relaxed_in": "r²SCAN", "starting_structure": "a calculated one from the Materials Project"}, "values": {"resistivity_300K_microohm_cm": 5.8, "resistivity_by_axis_300K_microohm_cm": {"a": 5.5, "c": 6.5}, "resistivity_rise_300K_percent_per_K": 0.38, "resistivity_77K_microohm_cm": 0.65, "resistivity_of_8nm_wire_along_best_of_three_axes_300K_microohm_cm": 14, "current_weighted_mean_free_path_300K_nm": 14, "drude_lifetime_300K_fs": 11, "electronic_thermal_conductivity_by_wiedemann_franz_300K_W_per_m_K": 130, "plasma_energy_eV": 8.9, "plasma_energy_by_axis_eV": {"a": 9.1, "c": 8.5}, "root_mean_square_fermi_speed_1e6_m_per_s": 1.19, "states_of_both_spins_at_fermi_level_per_eV_per_atom": 0.38, "electron_phonon_coupling_lambda": 0.46, "transport_electron_phonon_coupling": 0.41, "phonon_energy_below_which_half_of_the_transport_coupling_lies_meV": 24, "phonon_energy_below_which_half_of_the_resistivity_at_77K_lies_meV": 19}, "ground_state": {"method": "r²SCAN", "program": "dft", "energy_above_hull_meV_per_atom": 35, "magnetic_order": "none"}, "notes_on_the_results": {"notes": ["In μΩ cm, the resistivity is 1207 times the transport coupling, λ_tr, over the square of the plasma energy in eV, times 0.93 for how fully 300 K excites the phonons, and times 0.99 for the rest: the current favours the states that scatter least, and the bands change within kT of the Fermi level. The rise with temperature and the value at 77 K are by Ziman's formula, which at 77 K lay 10 to 80% above the full Boltzmann equation in our tests.", "The wire is a square one along a, the best of three directions at right angles, whose walls scatter every electron diffusely. Wires in other directions may differ: in our two tests on cubic metals, they gave up to 7% more in NiAl, and about twice as much in ReO₃.", "The mean free path isn't scaled to the converged plasma energy, and its convergence with the mesh for the Fermi surface wasn't checked. With an eighth of the points on the mesh for the Fermi surface, the resistivity comes out within 1%, and the wire's differs by 1%. The full mesh's density of states is within 3% of the converged one. The phonons' own mesh wasn't refined. The phonons were calculated directly at none of the wavevectors that would double the primitive cell, so an instability there could be missed.", "The remaining notes are on the crystal's structure and ground state.", "The crystal lies 35 meV per atom above another structure of this formula, one from the Materials Project in space group P6_3/mmc."]}, "run_times": {"this_property": ["r²SCAN single point, 2 runs (12 atoms): 6 s (49 k-points) and 9 s (400 k-points) on 4 vCPUs (AMD EPYC).", "r²SCAN relaxation, 2 runs (12 atoms): 7 s (243 k-points, 7 steps) and 9 s (400 k-points, 6 steps) on 16 vCPUs (AMD EPYC).", "r²SCAN DFPT electron–phonon coupling with its ground state, Boltzmann resistivity and Eliashberg equations (12 atoms, 243 k-points, 9-point q-mesh, 4,608-point fine k- and q-mesh): 39 min on 60 vCPUs (Intel Xeon).", "Together these used 39 vCPU-hours."]}}